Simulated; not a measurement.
{"formula": "BaGaBi", "space_group": "P3m1", "property": "spin–orbit splittings at the band edges", "method": {"name": "r²SCAN with spin–orbit coupling", "program": "dft", "known_error": "In our tests on 11 semiconductors with no atom heavier than tellurium, r²SCAN's split-off energies were typically 5% under the measured ones (in Carrier and Wei, arXiv:cond-mat/0403409), while its gaps are usually too narrow, and its spin splittings have had only one test against measurement (Sakano et al., arXiv:1205.3005)."}, "notes": ["The bands, and so the gap, were made self-consistent with spin–orbit coupling, with no atom moved.", "The remaining notes are on the crystal's structure and ground state.", "Without spin–orbit coupling, the gap in r²SCAN+rVV10 of a compound of Pb, Bi or Po can be far wider than the real one, as it is in PbTe and Bi₂Te₃.", "With spin–orbit coupling a gap in r²SCAN+rVV10 is usually too narrow, so it needn't be nearer the real one than the gap without."], "structure": {"cell": {"a": 4.673, "c": 5.29}, "sites": [["Ba", "1a", 0, 0, 0], ["Ga", "1b", "1/3", "2/3", 0.3515], ["Bi", "1c", "2/3", "1/3", 0.558]], "relaxed_in": "r²SCAN+rVV10", "starting_structure": "a calculated one from the Alexandria database"}, "values": {"r²SCAN_gap_without_the_coupling_eV": 0.32, "r²SCAN_gap_with_the_coupling_eV": 0.0}, "ground_state": {"method": "r²SCAN+rVV10", "program": "dft", "energy_above_hull_meV_per_atom": 59, "magnetic_order": "none"}, "notes_on_the_results": {"notes": ["With the coupling any gap is under 0.05 eV in this functional, so there are no band edges to tell of.", "HSE06 with the coupling keeps a gap, of 0.05 eV."]}, "run_times": {"this_property": ["r²SCAN single point, 2 runs (3 atoms): 4 s (5×5×5 k-mesh) and 8 s (448 k-points) on 4 vCPUs (AMD EPYC).", "r²SCAN single point with band energies, 5 runs (3 atoms, 288 k-points): from 7 s (bands at 15 k-points) to 14 s (bands at 132 k-points) on 4 vCPUs (AMD EPYC), summing to 47 s.", "r²SCAN+SOC single point with band energies (3 atoms, 144 k-points, with a search for the band edges over many further k-points): 18 s on 4 vCPUs (AMD EPYC).", "Together these used 5.1 vCPU-minutes."]}}